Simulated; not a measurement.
{"material": "Ti₃Cu₄ on Ge(001)", "family": "metallic compounds on silicon and germanium", "design": {"semiconductor": "Ge", "face": "(001)", "contact": "Ti3Cu4"}, "name": "Ti₃Cu₄ on Ge(001)", "semiconductor": "Ge", "semiconductor_face": "(001)", "contact": "Ti3Cu4", "contact_structure": "relaxed from COD 1525233", "contact_space_group": "I4/mmm", "spin": "none, so any magnetic order is left out", "terminating_element": null, "segregated_element": null, "method": "Periodic cells of alternating semiconductor and contact, each with two interfaces and its own orientation of the contact, which takes the strain. The learned potential PET-MAD chose each cell's endings and arrangement. Our DFT code then relaxed all but the semiconductor's middle in r²SCAN (PAW, 480 eV). A barrier joins r²SCAN's Fermi level to the bulk's HSE06 band edges through the electrostatic potential in that middle, with spin–orbit coupling in the valence edge. It and the interface energy are means of the cell's two interfaces. The interface energy is against the bulk semiconductor and the strained contact, whose strain energy is the learned potential's, at the chemical potentials given, and against the pure element for any added atoms. A relaxation has settled once its forces are under 0.12 eV/Å and the next step promises under 0.03 eV, or once they are under 0.35 eV/Å and two steps have gained under 0.03 eV.", "check_against_measurements": {"summary": "This method failed its comparison with measurements on such contacts. Against published barriers of 12 compound contacts on Si and Ge, half of them sputtered nitrides and most with one reading, it was 0.30 eV off (root mean square). The difference between two contacts was 0.36 eV off, which is worse than the 0.26 eV of predicting none, and had the right sign in only 7 of 18 pairs that differ by 0.2 eV or more. Three of the nitrides, including the worst miss, had an amorphous layer at the interface, which the calculation lacks, but it fails without them too. SiGe and interface energies are unchecked. So these values are this method's, and aren't known to be a real contact's.", "properties": {}}, "known_limit": "In the comparison with measurements, six of the seven contacts on Ge whose electron barriers were calculated under 0.35 eV measure 0.49 to 0.60 eV. So a low calculated electron barrier on Ge, or a high one for holes, is probably not a real contact's.", "notes": ["every interface is clean and at 0 K; the search lets the outer 3 to 4 Å of each crystal mix, which for a reactive metal can take up most or all of the contact, as that may be only 11 Å thick", "the search is short and can miss the lowest arrangement, and the barriers have no image lowering or band bending", "the k-mesh is shifted to leave out the zone's centre, so states at a band's very edge aren't sampled; a negative barrier means that the Fermi level lies in the band, and its size is rough", "VASP supplied the band edges' small steps from the k-mesh to the true extrema, and the spin–orbit shift"], "caution": "Some of these results are doubtful; see the notes after them.", "electron_barrier_eV": 0.59, "hole_barrier_eV": 0.06, "hse06_band_gap_eV": 0.65, "interface_energy_J_per_m2": -0.31, "values_are": "means over the cells", "cells_without_a_result": 0, "barrier_standard_error_eV": 0.08, "barrier_standard_error_is": "from the difference between a cell's two interfaces", "chemical_potentials_against_the_elements_eV": {"Ge": 0.0, "Ti": -0.16, "Cu": -0.12}, "cells": [{"contact_face": "(001)", "contact_strains_percent": [6.4, -6.5], "area_angstrom2": 96.6, "formula": "Cu41Ge108Ti53", "electron_barrier_eV": 0.49, "hole_barrier_eV": 0.16, "interface_energy_J_per_m2": -0.38, "rough_electron_barriers_at_the_semiconductors_upper_and_lower_faces_from_the_field_in_its_middle_eV": [0.74, 0.25], "depth_of_the_deepest_atom_whose_bonding_differs_from_the_bulks_angstrom": 4.3, "k_mesh": [4, 4, 1], "largest_force_eV_per_angstrom": 0.079, "relaxation_settled": true, "thickest_mixed_layer_angstrom": 4.8, "contact_atoms": 94, "contact_atoms_over_3.6_angstrom_from_the_semiconductors": 41, "structure_from_the_learned_potential": {"lattice_angstrom": [[4.013, 8.027, 0.0], [-8.027, 8.027, 0.0], [-3.147, 4.969, 38.138]], "species": ["Cu", "Cu", "Cu", "Cu", "Cu", "Cu", "Cu", "Cu", "Cu", "Cu", "Ti", "Ti", "Ti", "Ti", "Ti", "Ti", "Ti", "Ti", "Ti", "Ge", "Ti", "Ge", "Ti", "Ti", "Ti", "Ti", "Ti", "Ge", "Ti", "Ge", "Ti", "Ge", "Ti", "Ge", "Ge", "Ti", "Ti", "Ge", "Ge", "Ge", "Ge", "Ti", "Ti", "Ge", "Ge", "Ge", "Ge", "Ge", "Ge", "Ge", "Ge", "Ge", "Ge", "Ge", "Ge", "Ge", "Ge", "Ge", "Ge", "Ge", "Ge", "Ge", "Ge", "Ge", "Ge", "Ge", "Ge", "Ge", "Ge", "Ge", "Ge", "Ge", "Ge", "Ge", "Ge", "Ge", "Ge", "Ge", "Ge", "Ge", "Ge", "Ge", "Ge", "Ge", "Ge", "Ge", "Ge", "Ge", "Ge", "Ge", "Ge", "Ge", "Ge", "Ge", "Ge", "Ge", "Ge", "Ge", "Ge", "Ge", "Ge", "Ge", "Ge", "Ge", "Ge", "Ge", "Ge", "Ge", "Ge", "Ge", "Ge", "Ge", "Ge", "Ge", "Ge", "Ge", "Ge", "Ge", "Ge", "Ge", "Ge", "Ge", "Ge", "Ti", "Ge", "Ge", "Ge", "Ge", "Ge", "Ge", "Ti", "Ti", "Ge", "Ge", "Ge", "Ge", "Ge", "Ti", "Ti", "Ti", "Cu", "Ge", "Ti", "Ti", "Ti", "Ti", "Ge", "Ti", "Ge", "Ge", "Ge", "Ge", "Ti", "Ti", "Ti", "Ti", "Ti", "Ti", "Ti", "Ti", "Ti", "Ti", "Cu", "Cu", "Cu", "Cu", "Cu", "Cu", "Cu", "Cu", "Cu", "Cu", "Cu", "Cu", "Cu", "Cu", "Cu", "Cu", "Cu", "Cu", "Cu", "Cu", "Ti", "Ti", "Ti", "Ti", "Ti", "Ti", "Ti", "Ti", "Ti", "Ti", "Cu", "Cu", "Cu", "Cu", "Cu", "Cu", "Cu", "Cu", "Cu", "Cu"], "cartesian_positions_angstrom": [[2.197, 5.009, -16.115], [-4.088, 6.682, -15.904], [0.335, 1.109, -15.843], [-2.005, 10.714, -15.815], [-3.467, 3.262, -15.844], [-0.31, 4.583, -15.823], [-1.295, 7.312, -15.735], [-5.082, 9.503, -15.716], [1.554, 8.61, -15.652], [-3.201, 13.46, -15.624], [-3.151, 8.396, -14.416], [-1.001, 12.708, -14.417], [-6.019, 7.529, -14.358], [1.412, 3.098, -14.453], [-2.318, 5.417, -14.35], [-1.515, 2.547, -14.367], [0.751, 6.517, -14.307], [3.473, 7.738, -13.919], [-0.511, 9.625, -13.944], [-5.036, 13.238, -14.005], [-3.484, 11.168, -13.815], [-0.329, 4.496, -12.912], [-3.043, 13.504, -12.526], [1.586, 8.631, -12.53], [-5.189, 9.578, -12.532], [-4.266, 6.519, -12.29], [-1.263, 7.103, -12.33], [-1.301, 11.728, -12.115], [-2.695, 3.686, -12.088], [-2.773, 9.188, -12.08], [0.034, 2.103, -12.041], [-6.844, 7.838, -11.853], [-5.852, 12.24, -11.827], [-0.213, 9.626, -11.061], [0.922, 6.487, -11.282], [-3.591, 11.364, -10.591], [-4.731, 14.673, -10.434], [-2.534, 5.853, -10.365], [-1.702, 1.878, -10.101], [-5.995, 6.001, -10.102], [-6.055, 10.26, -10.085], [-0.148, 4.281, -10.044], [-3.992, 8.202, -9.954], [-1.913, 9.831, -9.355], [-5.629, 12.576, -9.001], [-2.262, 3.953, -8.689], [-6.232, 8.113, -8.595], [1.999, 7.903, -8.591], [-1.97, 12.134, -8.393], [-2.062, 7.571, -8.355], [0.089, 4.087, -7.348], [-4.06, 12.065, -7.126], [0.035, 7.932, -7.113], [-4.148, 8.014, -7.062], [3.908, 8.086, -7.04], [-0.003, 12.013, -7.014], [0.018, 2.131, -5.743], [0.022, 5.948, -5.7], [-0.003, 9.96, -5.684], [-4.024, 6.02, -5.647], [-4.032, 10.053, -5.687], [-4.014, 14.068, -5.675], [-6.02, 6.02, -4.257], [-6.02, 10.033, -4.257], [2.007, 6.02, -4.257], [-2.007, 2.007, -4.257], [-2.007, 6.02, -4.257], [-2.007, 10.033, -4.257], [-6.02, 8.027, -2.838], [-6.02, 12.04, -2.838], [2.007, 8.027, -2.838], [-2.007, 4.013, -2.838], [-2.007, 8.027, -2.838], [-2.007, 12.04, -2.838], [-4.013, 4.013, -1.419], [-4.013, 8.027, -1.419], [-4.013, 12.04, -1.419], [0.0, 0.0, -1.419], [0.0, 4.013, -1.419], [0.0, 8.027, -1.419], [-4.013, 6.02, 0.0], [-4.013, 10.033, 0.0], [-4.013, 14.047, 0.0], [0.0, 2.007, 0.0], [0.0, 6.02, 0.0], [0.0, 10.033, 0.0], [-2.007, 2.007, 1.419], [-2.007, 6.02, 1.419], [-2.007, 10.033, 1.419], [-6.02, 6.02, 1.419], [-6.02, 10.033, 1.419], [2.007, 6.02, 1.419], [-2.007, 4.013, 2.838], [-2.007, 8.027, 2.838], [-2.007, 12.04, 2.838], [-6.02, 8.027, 2.838], [-6.02, 12.04, 2.838], [2.007, 8.027, 2.838], [0.0, 0.0, 4.257], [0.0, 4.013, 4.257], [0.0, 8.027, 4.257], [-4.013, 4.013, 4.257], [-4.013, 8.027, 4.257], [-4.013, 12.04, 4.257], [0.058, 1.986, 5.676], [0.017, 6.045, 5.729], [-0.119, 10.004, 5.671], [-3.991, 6.009, 5.659], [-4.043, 10.057, 5.655], [-3.98, 14.061, 5.744], [1.969, 9.909, 6.921], [-2.021, 6.059, 7.13], [-2.119, 9.97, 7.164], [2.016, 6.067, 7.212], [-5.977, 10.011, 7.166], [-5.933, 6.069, 7.14], [-2.996, 8.153, 8.677], [-1.952, 3.796, 8.342], [-5.974, 12.067, 8.586], [1.87, 8.145, 8.637], [-1.856, 12.042, 8.499], [-5.571, 8.024, 8.632], [-0.01, 3.504, 9.884], [-2.211, 5.925, 9.837], [-0.287, 7.593, 9.935], [0.168, 11.643, 9.923], [-3.886, 12.205, 9.899], [-3.769, 9.824, 10.599], [-0.488, 0.618, 10.533], [1.785, 6.655, 11.35], [-6.048, 8.318, 11.267], [1.073, 9.342, 11.352], [-1.525, 9.78, 11.625], [-3.692, 14.162, 11.461], [-3.885, 6.854, 11.617], [-0.936, 4.792, 11.807], [-5.501, 10.609, 12.444], [-0.118, 2.415, 12.41], [-1.303, 7.214, 12.492], [-3.438, 4.16, 12.415], [0.94, 5.497, 13.136], [-1.928, 11.661, 13.287], [-5.844, 6.122, 13.327], [2.761, 7.761, 13.605], [-3.596, 9.016, 13.491], [-4.448, 12.592, 13.71], [-2.224, 2.3, 13.917], [-0.639, 9.577, 13.996], [-6.539, 8.481, 13.957], [-3.269, 6.305, 14.083], [1.076, 3.645, 14.527], [0.138, 7.157, 14.621], [-1.223, 4.774, 14.649], [-3.983, 4.028, 15.342], [-0.17, 1.647, 15.593], [-3.444, 14.457, 15.608], [-2.622, 11.36, 15.688], [-2.019, 8.003, 15.694], [-5.257, 10.277, 15.636], [1.905, 5.756, 15.76], [-4.81, 7.443, 15.762], [1.12, 8.963, 16.065], [-2.854, 5.852, 16.942], [-1.94, 3.185, 16.744], [0.715, 3.771, 17.044], [-0.307, 6.389, 17.044], [-1.496, 13.444, 17.086], [-0.934, 9.984, 17.036], [-4.562, 12.323, 17.107], [2.934, 7.679, 17.191], [-6.637, 8.352, 17.214], [-3.49, 9.455, 17.211], [-3.486, 14.235, 18.343], [-5.575, 10.323, 18.299], [-0.363, 1.771, 18.274], [1.766, 5.712, 18.369], [-1.214, 4.556, 18.444], [-3.893, 3.928, 18.16], [0.731, 8.371, 18.433], [-1.879, 7.893, 18.312], [-4.532, 7.446, 18.341], [-2.545, 11.545, 18.328], [-6.547, 8.36, 19.735], [-4.518, 12.347, 19.746], [0.732, 3.6, 19.684], [2.778, 7.624, 19.733], [-0.221, 6.504, 19.812], [-2.913, 5.935, 19.684], [-2.345, 2.539, 19.696], [-0.911, 9.994, 19.581], [-3.55, 9.427, 19.727], [-1.501, 13.415, 19.763], [-3.538, 14.245, 21.145], [-5.552, 10.255, 21.127], [-0.334, 1.701, 21.072], [1.829, 5.668, 21.115], [-1.302, 4.382, 21.15], [-3.89, 4.029, 21.295], [0.778, 8.44, 21.187], [-1.888, 7.959, 21.029], [-4.52, 7.5, 21.11], [-2.51, 11.564, 21.077]]}, "structure_relaxed_in_r2scan": {"lattice_angstrom": [[4.013, 8.027, 0.0], [-8.027, 8.027, 0.0], [-3.139, 4.889, 38.107]], "species": ["Cu", "Cu", "Cu", "Cu", "Cu", "Cu", "Cu", "Cu", "Cu", "Cu", "Ti", "Ti", "Ti", "Ti", "Ti", "Ti", "Ti", "Ti", "Ti", "Ge", "Ti", "Ge", "Ti", "Ti", "Ti", "Ti", "Ti", "Ge", "Ti", "Ge", "Ti", "Ge", "Ti", "Ge", "Ge", "Ti", "Ti", "Ge", "Ge", "Ge", "Ge", "Ti", "Ti", "Ge", "Ge", "Ge", "Ge", "Ge", "Ge", "Ge", "Ge", "Ge", "Ge", "Ge", "Ge", "Ge", "Ge", "Ge", "Ge", "Ge", "Ge", "Ge", "Ge", "Ge", "Ge", "Ge", "Ge", "Ge", "Ge", "Ge", "Ge", "Ge", "Ge", "Ge", "Ge", "Ge", "Ge", "Ge", "Ge", "Ge", "Ge", "Ge", "Ge", "Ge", "Ge", "Ge", "Ge", "Ge", "Ge", "Ge", "Ge", "Ge", "Ge", "Ge", "Ge", "Ge", "Ge", "Ge", "Ge", "Ge", "Ge", "Ge", "Ge", "Ge", "Ge", "Ge", "Ge", "Ge", "Ge", "Ge", "Ge", "Ge", "Ge", "Ge", "Ge", "Ge", "Ge", "Ge", "Ge", "Ge", "Ge", "Ge", "Ge", "Ti", "Ge", "Ge", "Ge", "Ge", "Ge", "Ge", "Ti", "Ti", "Ge", "Ge", "Ge", "Ge", "Ge", "Ti", "Ti", "Ti", "Cu", "Ge", "Ti", "Ti", "Ti", "Ti", "Ge", "Ti", "Ge", "Ge", "Ge", "Ge", "Ti", "Ti", "Ti", "Ti", "Ti", "Ti", "Ti", "Ti", "Ti", "Ti", "Cu", "Cu", "Cu", "Cu", "Cu", "Cu", "Cu", "Cu", "Cu", "Cu", "Cu", "Cu", "Cu", "Cu", "Cu", "Cu", "Cu", "Cu", "Cu", "Cu", "Ti", "Ti", "Ti", "Ti", "Ti", "Ti", "Ti", "Ti", "Ti", "Ti", "Cu", "Cu", "Cu", "Cu", "Cu", "Cu", "Cu", "Cu", "Cu", "Cu"], "cartesian_positions_angstrom": [[2.223, 5.159, -16.064], [-4.1, 6.704, -15.863], [0.357, 1.243, -15.788], [-2.065, 10.711, -15.767], [-3.481, 3.368, -15.805], [-0.317, 4.637, -15.786], [-1.291, 7.455, -15.674], [-5.05, 9.677, -15.659], [1.5, 8.683, -15.582], [-3.222, 13.628, -15.567], [-3.191, 8.481, -14.384], [-1.033, 12.771, -14.377], [-5.972, 7.63, -14.326], [1.4, 3.21, -14.388], [-2.328, 5.492, -14.319], [-1.553, 2.633, -14.302], [0.703, 6.585, -14.243], [3.469, 7.82, -13.904], [-0.525, 9.705, -13.903], [-5.083, 13.349, -13.891], [-3.474, 11.308, -13.708], [-0.34, 4.538, -12.858], [-3.036, 13.623, -12.515], [1.54, 8.705, -12.486], [-5.159, 9.673, -12.543], [-4.234, 6.542, -12.25], [-1.272, 7.177, -12.309], [-1.312, 11.818, -12.086], [-2.717, 3.778, -12.019], [-2.756, 9.294, -12.055], [0.005, 2.124, -12.029], [-6.752, 7.927, -11.821], [-5.858, 12.239, -11.701], [-0.21, 9.742, -11.005], [0.904, 6.502, -11.239], [-3.568, 11.468, -10.528], [-4.701, 14.822, -10.496], [-2.516, 5.905, -10.292], [-1.676, 1.879, -10.088], [-5.996, 6.01, -10.059], [-6.02, 10.214, -10.054], [-0.101, 4.227, -9.961], [-4.017, 8.245, -9.941], [-1.936, 9.812, -9.327], [-5.611, 12.709, -9.035], [-2.28, 3.961, -8.697], [-6.228, 8.073, -8.529], [1.998, 7.919, -8.577], [-1.957, 12.123, -8.358], [-2.073, 7.561, -8.32], [0.1, 4.058, -7.327], [-4.086, 12.072, -7.143], [0.039, 7.938, -7.095], [-4.154, 8.016, -7.043], [3.888, 8.085, -7.008], [0.007, 12.009, -6.987], [0.008, 2.125, -5.712], [0.024, 5.938, -5.695], [-0.001, 9.961, -5.666], [-4.019, 6.026, -5.639], [-4.034, 10.06, -5.691], [-4.01, 14.056, -5.671], [-6.02, 6.02, -4.257], [-6.02, 10.033, -4.257], [2.007, 6.02, -4.257], [-2.007, 2.007, -4.257], [-2.007, 6.02, -4.257], [-2.007, 10.033, -4.257], [-6.02, 8.027, -2.838], [-6.02, 12.04, -2.838], [2.007, 8.027, -2.838], [-2.007, 4.013, -2.838], [-2.007, 8.027, -2.838], [-2.007, 12.04, -2.838], [-4.013, 4.013, -1.419], [-4.013, 8.027, -1.419], [-4.013, 12.04, -1.419], [0.0, 0.0, -1.419], [0.0, 4.013, -1.419], [0.0, 8.027, -1.419], [-4.013, 6.02, 0.0], [-4.013, 10.033, 0.0], [-4.013, 14.047, 0.0], [0.0, 2.007, 0.0], [0.0, 6.02, 0.0], [0.0, 10.033, 0.0], [-2.007, 2.007, 1.419], [-2.007, 6.02, 1.419], [-2.007, 10.033, 1.419], [-6.02, 6.02, 1.419], [-6.02, 10.033, 1.419], [2.007, 6.02, 1.419], [-2.007, 4.013, 2.838], [-2.007, 8.027, 2.838], [-2.007, 12.04, 2.838], [-6.02, 8.027, 2.838], [-6.02, 12.04, 2.838], [2.007, 8.027, 2.838], [0.0, 0.0, 4.257], [0.0, 4.013, 4.257], [0.0, 8.027, 4.257], [-4.013, 4.013, 4.257], [-4.013, 8.027, 4.257], [-4.013, 12.04, 4.257], [0.074, 1.988, 5.662], [0.015, 6.049, 5.714], [-0.093, 10.009, 5.659], [-4.006, 6.007, 5.661], [-4.03, 10.06, 5.652], [-3.994, 14.055, 5.726], [1.993, 9.923, 6.906], [-2.019, 6.048, 7.11], [-2.088, 9.979, 7.136], [2.013, 6.088, 7.183], [-5.968, 10.019, 7.146], [-5.956, 6.065, 7.13], [-2.945, 8.135, 8.61], [-1.914, 3.795, 8.345], [-6.006, 12.088, 8.545], [1.854, 8.163, 8.615], [-1.838, 12.039, 8.496], [-5.52, 8.029, 8.594], [0.0, 3.48, 9.893], [-2.295, 5.935, 9.81], [-0.172, 7.308, 9.904], [0.211, 11.611, 9.92], [-3.914, 12.185, 9.845], [-3.821, 9.813, 10.612], [-0.554, 0.521, 10.584], [1.783, 6.585, 11.339], [-6.08, 8.34, 11.218], [0.994, 9.315, 11.313], [-1.533, 9.73, 11.579], [-3.625, 14.118, 11.406], [-3.935, 6.864, 11.613], [-1.007, 4.795, 11.803], [-5.539, 10.614, 12.455], [-0.141, 2.4, 12.352], [-1.376, 7.24, 12.492], [-3.5, 4.154, 12.438], [0.896, 5.505, 13.135], [-1.992, 11.642, 13.193], [-5.881, 6.109, 13.298], [2.736, 7.758, 13.557], [-3.6, 9.051, 13.463], [-4.474, 12.594, 13.724], [-2.243, 2.301, 13.899], [-0.672, 9.595, 14.017], [-6.546, 8.459, 13.923], [-3.309, 6.318, 14.063], [1.01, 3.638, 14.497], [0.108, 7.174, 14.587], [-1.262, 4.783, 14.626], [-3.968, 4.036, 15.343], [-0.193, 1.622, 15.576], [-3.451, 14.455, 15.598], [-2.625, 11.297, 15.623], [-2.057, 8.009, 15.664], [-5.319, 10.281, 15.612], [1.862, 5.735, 15.727], [-4.847, 7.428, 15.778], [1.118, 8.973, 16.038], [-2.866, 5.87, 16.95], [-1.944, 3.201, 16.782], [0.676, 3.729, 17.027], [-0.283, 6.453, 17.039], [-1.53, 13.395, 17.068], [-0.931, 9.997, 17.009], [-4.535, 12.343, 17.055], [2.896, 7.631, 17.165], [-6.648, 8.372, 17.225], [-3.532, 9.444, 17.192], [-3.479, 14.254, 18.349], [-5.577, 10.354, 18.292], [-0.427, 1.736, 18.274], [1.738, 5.658, 18.343], [-1.186, 4.625, 18.438], [-3.897, 3.948, 18.155], [0.759, 8.461, 18.432], [-1.87, 7.928, 18.305], [-4.554, 7.434, 18.343], [-2.572, 11.514, 18.315], [-6.542, 8.379, 19.753], [-4.52, 12.359, 19.738], [0.703, 3.56, 19.675], [2.767, 7.605, 19.728], [-0.197, 6.567, 19.798], [-2.9, 5.982, 19.689], [-2.346, 2.619, 19.736], [-0.909, 10.045, 19.579], [-3.539, 9.417, 19.731], [-1.512, 13.395, 19.749], [-3.525, 14.265, 21.133], [-5.518, 10.291, 21.119], [-0.398, 1.657, 21.096], [1.788, 5.621, 21.103], [-1.258, 4.466, 21.151], [-3.888, 4.117, 21.307], [0.817, 8.509, 21.188], [-1.847, 8.008, 21.046], [-4.532, 7.486, 21.127], [-2.536, 11.56, 21.104]]}}, {"contact_face": "(001)", "contact_strains_percent": [1.8, 1.8], "area_angstrom2": 80.5, "formula": "Cu33Ge83Ti42", "electron_barrier_eV": 0.63, "hole_barrier_eV": 0.02, "interface_energy_J_per_m2": -0.27, "depth_of_the_deepest_atom_whose_bonding_differs_from_the_bulks_angstrom": 4.2, "k_mesh": [4, 4, 1], "largest_force_eV_per_angstrom": 0.07, "relaxation_settled": true, "thickest_mixed_layer_angstrom": 3.4, "contact_atoms": 75, "contact_atoms_over_3.6_angstrom_from_the_semiconductors": 32, "structure_from_the_learned_potential": {"lattice_angstrom": [[4.013, 8.027, 0.0], [-8.027, 4.013, 0.0], [-2.884, 4.578, 35.753]], "species": ["Cu", "Cu", "Cu", "Cu", "Cu", "Cu", "Cu", "Cu", "Ti", "Ti", "Ti", "Ti", "Ti", "Ti", "Ti", "Ti", "Ge", "Ge", "Ti", "Ge", "Ti", "Ti", "Ti", "Ti", "Ge", "Ge", "Ti", "Ti", "Ge", "Ge", "Ge", "Ti", "Ti", "Ge", "Ge", "Ge", "Ge", "Ge", "Ge", "Ge", "Ge", "Ge", "Ge", "Ge", "Ge", "Ge", "Ge", "Ge", "Ge", "Ge", "Ge", "Ge", "Ge", "Ge", "Ge", "Ge", "Ge", "Ge", "Ge", "Ge", "Ge", "Ge", "Ge", "Ge", "Ge", "Ge", "Ge", "Ge", "Ge", "Ge", "Ge", "Ge", "Ge", "Ge", "Ge", "Ge", "Ge", "Ge", "Ge", "Ge", "Ge", "Ge", "Ge", "Ge", "Ge", "Ge", "Ge", "Ge", "Ge", "Ge", "Ge", "Ge", "Ge", "Ge", "Ge", "Ge", "Ge", "Ge", "Ge", "Ge", "Ge", "Ti", "Cu", "Ge", "Ge", "Ti", "Ti", "Ge", "Ti", "Ti", "Ti", "Ge", "Ti", "Ti", "Ti", "Ge", "Ge", "Ge", "Ti", "Ti", "Ti", "Ti", "Ti", "Ti", "Ti", "Ti", "Cu", "Cu", "Cu", "Cu", "Cu", "Cu", "Cu", "Cu", "Cu", "Cu", "Cu", "Cu", "Cu", "Cu", "Cu", "Cu", "Ti", "Ti", "Ti", "Ti", "Ti", "Ti", "Ti", "Ti", "Cu", "Cu", "Cu", "Cu", "Cu", "Cu", "Cu", "Cu"], "cartesian_positions_angstrom": [[3.591, 8.449, -15.639], [-0.564, 10.202, -15.563], [-3.711, 9.003, -15.627], [1.839, 4.368, -15.567], [-2.288, 5.951, -15.541], [0.478, 7.039, -15.571], [-5.595, 4.875, -15.555], [-1.484, 3.074, -15.511], [-1.622, 8.088, -14.347], [0.774, 2.49, -14.256], [-4.442, 6.923, -14.228], [1.394, 9.138, -14.194], [-2.594, 10.877, -14.187], [-0.347, 5.087, -14.03], [-3.468, 4.052, -14.088], [2.465, 6.195, -13.818], [-0.302, 0.438, -13.19], [0.135, 7.408, -12.647], [-5.629, 4.934, -12.618], [-3.508, 8.781, -12.586], [-1.384, 3.053, -12.4], [-2.396, 6.291, -12.288], [-0.714, 9.878, -12.244], [-5.937, 7.708, -11.874], [-3.573, 4.09, -11.464], [0.022, 5.272, -11.365], [2.066, 8.37, -11.316], [-3.429, 10.973, -11.219], [0.412, 1.673, -11.011], [-4.922, 5.897, -10.139], [-2.815, 2.226, -9.926], [-3.886, 8.334, -9.818], [-0.012, 7.717, -9.787], [-1.612, 9.965, -9.685], [-2.24, 6.141, -9.626], [2.716, 6.936, -9.288], [1.506, 4.725, -9.234], [-5.902, 4.117, -8.486], [-2.163, 4.043, -8.324], [-1.986, 8.104, -7.974], [3.963, 7.952, -7.27], [0.036, 4.037, -7.241], [0.322, 8.003, -7.141], [-4.306, 8.097, -7.132], [-4.075, 4.027, -6.879], [0.012, 9.965, -5.641], [-4.033, 6.112, -5.647], [-4.017, 10.071, -5.68], [-0.003, 1.977, -5.796], [0.024, 6.008, -5.705], [2.007, 6.02, -4.257], [-2.007, 2.007, -4.257], [-2.007, 6.02, -4.257], [-2.007, 10.033, -4.257], [-6.02, 6.02, -4.257], [2.007, 8.027, -2.838], [-2.007, 4.013, -2.838], [-2.007, 8.027, -2.838], [-6.02, 4.013, -2.838], [-6.02, 8.027, -2.838], [-4.013, 8.027, -1.419], [0.0, 0.0, -1.419], [0.0, 4.013, -1.419], [0.0, 8.027, -1.419], [-4.013, 4.013, -1.419], [-4.013, 10.033, 0.0], [0.0, 2.007, 0.0], [0.0, 6.02, 0.0], [0.0, 10.033, 0.0], [-4.013, 6.02, 0.0], [-2.007, 6.02, 1.419], [-2.007, 10.033, 1.419], [-6.02, 6.02, 1.419], [2.007, 6.02, 1.419], [-2.007, 2.007, 1.419], [-2.007, 8.027, 2.838], [-6.02, 4.013, 2.838], [-6.02, 8.027, 2.838], [2.007, 8.027, 2.838], [-2.007, 4.013, 2.838], [0.0, 4.013, 4.257], [0.0, 8.027, 4.257], [-4.013, 4.013, 4.257], [-4.013, 8.027, 4.257], [0.0, 0.0, 4.257], [0.095, 6.012, 5.732], [0.02, 10.037, 5.616], [-4.094, 6.018, 5.653], [-4.054, 10.074, 5.73], [0.014, 1.965, 5.727], [-2.031, 6.021, 6.949], [-1.965, 10.112, 7.012], [-2.071, 1.89, 7.088], [-6.029, 6.028, 7.226], [2.097, 6.007, 7.417], [-1.973, 8.072, 8.335], [-2.14, 3.989, 8.316], [1.564, 8.074, 8.834], [-6.035, 3.619, 8.973], [-4.495, 8.33, 8.965], [0.19, 3.806, 9.159], [-5.714, 6.162, 9.724], [-4.337, 10.998, 9.692], [-0.344, 1.457, 9.936], [-2.952, 6.506, 10.402], [1.599, 5.449, 10.506], [-0.481, 7.368, 10.449], [-4.261, 2.339, 10.541], [-2.64, 9.277, 10.813], [-2.076, 3.971, 10.88], [-6.657, 4.087, 11.594], [-4.182, 5.058, 11.959], [-2.173, 1.087, 11.727], [-4.679, 7.807, 11.908], [0.468, 2.851, 11.954], [3.183, 6.601, 12.198], [-0.328, 5.382, 12.29], [-0.84, 8.732, 12.55], [-2.425, 6.704, 13.24], [-4.319, 2.979, 13.497], [0.937, 7.319, 13.599], [-1.626, 3.543, 13.622], [-3.044, 9.562, 13.701], [1.735, 4.715, 13.718], [-5.694, 5.853, 13.753], [-0.342, 0.69, 13.747], [-2.495, 1.481, 14.979], [-4.308, 7.656, 15.004], [-0.526, 5.524, 14.992], [-0.946, 8.709, 15.037], [-6.394, 3.641, 15.056], [-3.449, 5.02, 15.013], [0.395, 2.877, 15.069], [3.033, 6.572, 15.127], [-2.241, 6.915, 16.179], [-1.663, 3.592, 16.242], [1.669, 4.711, 16.29], [-5.581, 5.753, 16.296], [-4.276, 2.886, 16.19], [0.833, 7.372, 16.246], [-0.337, 0.716, 16.294], [-3.085, 9.524, 16.302], [-4.351, 7.679, 17.62], [-3.402, 4.911, 17.57], [-0.428, 5.565, 17.572], [0.52, 2.746, 17.626], [-6.366, 3.653, 17.619], [-1.076, 8.766, 17.604], [-2.431, 1.557, 17.57], [2.845, 6.589, 17.655], [-2.194, 6.928, 18.92], [-1.573, 3.566, 18.918], [1.647, 4.688, 18.969], [-5.506, 5.691, 18.95], [-4.276, 2.969, 19.004], [0.738, 7.396, 18.947], [-0.378, 0.697, 18.907], [-3.163, 9.514, 18.997]]}, "structure_relaxed_in_r2scan": {"lattice_angstrom": [[4.013, 8.027, 0.0], [-8.027, 4.013, 0.0], [-2.874, 4.563, 35.753]], "species": ["Cu", "Cu", "Cu", "Cu", "Cu", "Cu", "Cu", "Cu", "Ti", "Ti", "Ti", "Ti", "Ti", "Ti", "Ti", "Ti", "Ge", "Ge", "Ti", "Ge", "Ti", "Ti", "Ti", "Ti", "Ge", "Ge", "Ti", "Ti", "Ge", "Ge", "Ge", "Ti", "Ti", "Ge", "Ge", "Ge", "Ge", "Ge", "Ge", "Ge", "Ge", "Ge", "Ge", "Ge", "Ge", "Ge", "Ge", "Ge", "Ge", "Ge", "Ge", "Ge", "Ge", "Ge", "Ge", "Ge", "Ge", "Ge", "Ge", "Ge", "Ge", "Ge", "Ge", "Ge", "Ge", "Ge", "Ge", "Ge", "Ge", "Ge", "Ge", "Ge", "Ge", "Ge", "Ge", "Ge", "Ge", "Ge", "Ge", "Ge", "Ge", "Ge", "Ge", "Ge", "Ge", "Ge", "Ge", "Ge", "Ge", "Ge", "Ge", "Ge", "Ge", "Ge", "Ge", "Ge", "Ge", "Ge", "Ge", "Ge", "Ge", "Ti", "Cu", "Ge", "Ge", "Ti", "Ti", "Ge", "Ti", "Ti", "Ti", "Ge", "Ti", "Ti", "Ti", "Ge", "Ge", "Ge", "Ti", "Ti", "Ti", "Ti", "Ti", "Ti", "Ti", "Ti", "Cu", "Cu", "Cu", "Cu", "Cu", "Cu", "Cu", "Cu", "Cu", "Cu", "Cu", "Cu", "Cu", "Cu", "Cu", "Cu", "Ti", "Ti", "Ti", "Ti", "Ti", "Ti", "Ti", "Ti", "Cu", "Cu", "Cu", "Cu", "Cu", "Cu", "Cu", "Cu"], "cartesian_positions_angstrom": [[3.551, 8.415, -15.622], [-0.558, 10.225, -15.545], [-3.717, 9.057, -15.639], [1.786, 4.384, -15.573], [-2.324, 5.991, -15.516], [0.469, 7.082, -15.562], [-5.57, 4.916, -15.529], [-1.481, 3.108, -15.497], [-1.669, 8.134, -14.323], [0.737, 2.489, -14.259], [-4.481, 7.022, -14.189], [1.405, 9.164, -14.156], [-2.587, 10.904, -14.152], [-0.346, 5.112, -13.993], [-3.464, 4.1, -14.084], [2.477, 6.216, -13.819], [-0.306, 0.436, -13.181], [0.12, 7.436, -12.694], [-5.64, 4.988, -12.619], [-3.551, 8.844, -12.537], [-1.394, 3.07, -12.388], [-2.394, 6.324, -12.308], [-0.699, 9.907, -12.288], [-5.992, 7.721, -11.816], [-3.591, 4.12, -11.472], [0.088, 5.386, -11.301], [2.069, 8.311, -11.308], [-3.418, 11.043, -11.158], [0.377, 1.708, -11.027], [-4.926, 5.881, -10.105], [-2.824, 2.204, -9.962], [-3.8, 8.304, -9.858], [-0.058, 7.753, -9.776], [-1.583, 9.986, -9.704], [-2.268, 6.08, -9.653], [2.636, 6.982, -9.201], [1.669, 4.654, -9.097], [-5.885, 4.124, -8.476], [-2.138, 4.001, -8.354], [-1.994, 8.065, -7.981], [3.982, 7.936, -7.263], [0.043, 4.026, -7.22], [0.298, 7.999, -7.127], [-4.286, 8.06, -7.121], [-4.044, 4.002, -6.886], [0.005, 9.957, -5.633], [-4.029, 6.077, -5.644], [-4.011, 10.051, -5.682], [-0.002, 1.963, -5.785], [0.012, 6.004, -5.697], [2.007, 6.02, -4.257], [-2.007, 2.007, -4.257], [-2.007, 6.02, -4.257], [-2.007, 10.033, -4.257], [-6.02, 6.02, -4.257], [2.007, 8.027, -2.838], [-2.007, 4.013, -2.838], [-2.007, 8.027, -2.838], [-6.02, 4.013, -2.838], [-6.02, 8.027, -2.838], [-4.013, 8.027, -1.419], [0.0, 0.0, -1.419], [0.0, 4.013, -1.419], [0.0, 8.027, -1.419], [-4.013, 4.013, -1.419], [-4.013, 10.033, 0.0], [0.0, 2.007, 0.0], [0.0, 6.02, 0.0], [0.0, 10.033, 0.0], [-4.013, 6.02, 0.0], [-2.007, 6.02, 1.419], [-2.007, 10.033, 1.419], [-6.02, 6.02, 1.419], [2.007, 6.02, 1.419], [-2.007, 2.007, 1.419], [-2.007, 8.027, 2.838], [-6.02, 4.013, 2.838], [-6.02, 8.027, 2.838], [2.007, 8.027, 2.838], [-2.007, 4.013, 2.838], [0.0, 4.013, 4.257], [0.0, 8.027, 4.257], [-4.013, 4.013, 4.257], [-4.013, 8.027, 4.257], [0.0, 0.0, 4.257], [0.117, 6.01, 5.728], [0.023, 10.036, 5.61], [-4.066, 6.011, 5.645], [-4.053, 10.069, 5.726], [0.014, 1.965, 5.722], [-2.004, 6.003, 6.943], [-1.964, 10.109, 7.004], [-2.072, 1.897, 7.086], [-6.002, 5.999, 7.205], [2.104, 6.025, 7.418], [-1.941, 8.065, 8.308], [-2.157, 3.993, 8.33], [1.514, 8.087, 8.834], [-6.047, 3.628, 8.972], [-4.52, 8.289, 8.925], [0.187, 3.761, 9.159], [-5.758, 6.158, 9.714], [-4.335, 11.089, 9.653], [-0.345, 1.479, 10.031], [-2.975, 6.506, 10.421], [1.587, 5.494, 10.4], [-0.511, 7.374, 10.436], [-4.282, 2.395, 10.549], [-2.697, 9.256, 10.729], [-2.067, 3.969, 10.892], [-6.63, 4.047, 11.664], [-4.139, 5.044, 11.993], [-2.257, 1.075, 11.686], [-4.716, 7.793, 11.915], [0.512, 2.89, 11.983], [3.151, 6.606, 12.127], [-0.32, 5.402, 12.249], [-0.936, 8.746, 12.514], [-2.396, 6.698, 13.297], [-4.277, 2.938, 13.492], [0.898, 7.399, 13.569], [-1.614, 3.606, 13.61], [-3.11, 9.626, 13.654], [1.745, 4.763, 13.696], [-5.687, 5.851, 13.76], [-0.374, 0.698, 13.681], [-2.49, 1.523, 14.967], [-4.299, 7.672, 14.978], [-0.487, 5.556, 14.993], [-0.998, 8.74, 15.021], [-6.386, 3.67, 15.018], [-3.477, 5.005, 15.026], [0.412, 2.887, 15.04], [2.968, 6.622, 15.117], [-2.238, 6.905, 16.162], [-1.639, 3.616, 16.235], [1.682, 4.711, 16.279], [-5.58, 5.779, 16.299], [-4.298, 2.886, 16.187], [0.807, 7.41, 16.22], [-0.341, 0.753, 16.268], [-3.12, 9.566, 16.276], [-4.332, 7.685, 17.605], [-3.398, 4.9, 17.587], [-0.411, 5.584, 17.57], [0.519, 2.766, 17.629], [-6.375, 3.674, 17.608], [-1.101, 8.765, 17.6], [-2.456, 1.583, 17.562], [2.821, 6.619, 17.655], [-2.208, 6.893, 18.927], [-1.559, 3.593, 18.939], [1.674, 4.684, 18.973], [-5.497, 5.717, 18.967], [-4.305, 2.963, 18.995], [0.729, 7.423, 18.962], [-0.387, 0.72, 18.919], [-3.2, 9.548, 19.005]]}}, {"contact_face": "(001)", "contact_strains_percent": [-4.0, -4.0], "area_angstrom2": 80.5, "formula": "Cu37Ge89Ti45", "electron_barrier_eV": 0.66, "hole_barrier_eV": -0.01, "interface_energy_J_per_m2": -0.28, "rough_electron_barriers_at_the_semiconductors_upper_and_lower_faces_from_the_field_in_its_middle_eV": [0.72, 0.6], "k_mesh": [4, 4, 1], "largest_force_eV_per_angstrom": 0.097, "relaxation_settled": true, "thickest_mixed_layer_angstrom": 3.3, "contact_atoms": 82, "contact_atoms_over_3.6_angstrom_from_the_semiconductors": 38, "structure_from_the_learned_potential": {"lattice_angstrom": [[4.013, 8.027, 0.0], [-8.027, 4.013, 0.0], [2.421, -2.955, 38.657]], "species": ["Ti", "Ti", "Ti", "Ti", "Ti", "Ti", "Ti", "Ti", "Ti", "Ge", "Ge", "Ge", "Ge", "Ti", "Ti", "Ti", "Ti", "Ti", "Ti", "Ti", "Ti", "Ge", "Ti", "Ge", "Ge", "Ge", "Ge", "Ge", "Ge", "Ge", "Ge", "Ge", "Ge", "Ge", "Ge", "Ge", "Ge", "Ge", "Ge", "Ge", "Ge", "Ge", "Ge", "Ge", "Ge", "Ge", "Ge", "Ge", "Ge", "Ge", "Ge", "Ge", "Ge", "Ge", "Ge", "Ge", "Ge", "Ge", "Ge", "Ge", "Ge", "Ge", "Ge", "Ge", "Ge", "Ge", "Ge", "Ge", "Ge", "Ge", "Ge", "Ge", "Ge", "Ge", "Ge", "Ge", "Ge", "Ge", "Ge", "Ge", "Ge", "Ge", "Ge", "Ge", "Ge", "Ge", "Ge", "Ge", "Ge", "Ge", "Ge", "Ge", "Ge", "Ge", "Ge", "Ge", "Ge", "Ge", "Cu", "Ge", "Ge", "Ti", "Ge", "Ge", "Ti", "Ti", "Ge", "Ti", "Ge", "Ti", "Ti", "Ti", "Ti", "Ti", "Ge", "Ge", "Ge", "Ti", "Ti", "Ti", "Ti", "Ti", "Ti", "Ti", "Ti", "Ti", "Cu", "Cu", "Cu", "Cu", "Cu", "Cu", "Cu", "Cu", "Cu", "Cu", "Cu", "Cu", "Cu", "Cu", "Cu", "Cu", "Cu", "Cu", "Ti", "Ti", "Ti", "Ti", "Ti", "Ti", "Ti", "Ti", "Ti", "Cu", "Cu", "Cu", "Cu", "Cu", "Cu", "Cu", "Cu", "Cu", "Cu", "Cu", "Cu", "Cu", "Cu", "Cu", "Cu", "Cu", "Cu"], "cartesian_positions_angstrom": [[-2.483, 9.588, -14.475], [-1.227, 5.939, -14.428], [-3.687, 7.235, -14.414], [-0.04, 8.415, -14.387], [-2.557, 3.171, -14.354], [2.772, 7.052, -14.292], [-5.176, 4.574, -14.248], [1.489, 4.459, -14.16], [0.275, 1.839, -13.797], [-3.082, 11.455, -12.95], [1.9, 9.083, -12.934], [-0.721, 4.087, -12.747], [-5.342, 6.692, -12.578], [-3.12, 5.256, -12.499], [-4.54, 2.475, -12.452], [0.736, 6.427, -12.341], [-4.516, 9.206, -12.299], [-1.855, 7.844, -12.077], [-5.929, 4.701, -11.103], [3.226, 7.888, -11.076], [1.066, 3.803, -11.009], [0.452, 8.597, -10.907], [-1.715, 2.487, -10.718], [-2.552, 10.119, -10.607], [-1.376, 5.561, -10.383], [-3.687, 3.98, -10.399], [2.123, 5.896, -10.066], [0.535, 1.851, -9.532], [-1.988, 7.977, -8.928], [2.111, 8.196, -8.638], [-6.122, 3.871, -8.559], [-6.09, 7.96, -8.474], [-1.882, 3.813, -8.45], [-0.033, 8.087, -7.303], [-3.927, 7.96, -7.253], [-4.006, 4.038, -7.137], [3.983, 7.993, -7.019], [0.039, 4.084, -6.936], [-0.003, 10.041, -5.729], [-4.009, 6.027, -5.704], [-4.019, 9.94, -5.701], [0.01, 2.005, -5.631], [-0.002, 6.154, -5.683], [2.007, 6.02, -4.257], [-2.007, 2.007, -4.257], [-2.007, 6.02, -4.257], [-2.007, 10.033, -4.257], [-6.02, 6.02, -4.257], [2.007, 8.027, -2.838], [-2.007, 4.013, -2.838], [-2.007, 8.027, -2.838], [-6.02, 4.013, -2.838], [-6.02, 8.027, -2.838], [-4.013, 8.027, -1.419], [0.0, 0.0, -1.419], [0.0, 4.013, -1.419], [0.0, 8.027, -1.419], [-4.013, 4.013, -1.419], [-4.013, 10.033, 0.0], [0.0, 2.007, 0.0], [0.0, 6.02, 0.0], [0.0, 10.033, 0.0], [-4.013, 6.02, 0.0], [-2.007, 6.02, 1.419], [-2.007, 10.033, 1.419], [-6.02, 6.02, 1.419], [2.007, 6.02, 1.419], [-2.007, 2.007, 1.419], [-2.007, 8.027, 2.838], [-6.02, 4.013, 2.838], [-6.02, 8.027, 2.838], [2.007, 8.027, 2.838], [-2.007, 4.013, 2.838], [0.0, 4.013, 4.257], [0.0, 8.027, 4.257], [-4.013, 4.013, 4.257], [-4.013, 8.027, 4.257], [0.0, 0.0, 4.257], [-0.063, 6.012, 5.684], [0.096, 10.034, 5.674], [-4.049, 6.023, 5.717], [-4.073, 10.038, 5.658], [0.052, 2.0, 5.697], [-1.992, 10.084, 6.93], [1.925, 6.035, 7.115], [-2.056, 5.986, 7.155], [-1.896, 1.96, 7.166], [-6.03, 5.967, 7.223], [-1.943, 8.142, 8.372], [-2.075, 3.96, 8.607], [1.949, 4.03, 8.576], [-6.046, 3.876, 8.57], [2.017, 7.978, 8.651], [-3.906, 8.652, 9.775], [-0.045, 8.629, 9.93], [-0.193, 4.788, 9.982], [-3.967, 11.26, 10.018], [-4.076, 3.469, 10.033], [1.936, 4.028, 11.005], [-1.404, 1.014, 11.576], [-3.097, 7.115, 11.613], [-0.272, 6.721, 11.772], [-6.914, 6.113, 12.062], [-1.674, 4.073, 12.17], [-3.591, 2.008, 12.254], [-4.497, 4.813, 12.392], [2.49, 5.769, 12.51], [-3.571, 11.62, 12.669], [-3.13, 9.174, 13.414], [-4.97, 7.289, 13.646], [0.489, 4.665, 13.668], [1.784, 7.757, 13.792], [-2.19, 6.114, 13.84], [-0.81, 2.207, 14.002], [-0.71, 8.401, 13.953], [-3.233, 3.61, 14.32], [-6.295, 5.086, 14.35], [-1.636, 10.702, 15.063], [-5.314, 9.554, 15.313], [-2.942, 1.482, 15.703], [-0.21, 0.111, 15.68], [-4.164, 5.571, 15.726], [-0.048, 6.698, 15.711], [-2.785, 8.102, 15.75], [-1.319, 4.234, 15.901], [1.221, 3.026, 15.886], [-0.833, 2.069, 17.214], [-6.152, 4.68, 17.123], [-3.538, 3.532, 17.197], [1.88, 7.463, 17.186], [-3.372, 10.189, 17.1], [-0.854, 8.858, 17.187], [0.81, 4.972, 17.37], [-4.811, 7.699, 17.27], [-2.139, 6.192, 17.306], [-2.834, 1.464, 18.49], [-0.12, 0.1, 18.526], [-5.468, 2.775, 18.44], [-0.147, 6.928, 18.558], [2.772, 5.666, 18.593], [-2.794, 8.234, 18.591], [-1.363, 4.156, 18.514], [1.22, 2.733, 18.514], [-4.227, 5.605, 18.462], [-0.776, 8.914, 20.076], [1.885, 7.546, 20.068], [-3.341, 10.24, 20.109], [-2.161, 6.187, 20.005], [0.629, 4.857, 19.967], [-4.824, 7.568, 20.051], [-3.473, 3.527, 19.917], [-0.796, 2.134, 20.019], [-6.105, 4.763, 19.978], [-2.839, 1.605, 21.541], [-0.078, 0.162, 21.565], [-5.327, 2.861, 21.62], [-0.186, 6.877, 21.501], [2.728, 5.63, 21.582], [-2.77, 8.206, 21.548], [-1.481, 4.182, 21.428], [1.251, 2.666, 21.473], [-4.188, 5.496, 21.475], [-0.786, 8.901, 22.936], [1.843, 7.626, 22.806], [-3.256, 10.242, 22.939], [-2.221, 6.157, 22.77], [0.635, 4.784, 22.517], [-4.797, 7.494, 22.78], [-3.432, 3.61, 22.896], [-0.806, 2.201, 22.776], [-6.066, 4.753, 22.925]]}, "structure_relaxed_in_r2scan": {"lattice_angstrom": [[4.013, 8.027, 0.0], [-8.027, 4.013, 0.0], [2.289, -3.051, 38.638]], "species": ["Ti", "Ti", "Ti", "Ti", "Ti", "Ti", "Ti", "Ti", "Ti", "Ge", "Ge", "Ge", "Ge", "Ti", "Ti", "Ti", "Ti", "Ti", "Ti", "Ti", "Ti", "Ge", "Ti", "Ge", "Ge", "Ge", "Ge", "Ge", "Ge", "Ge", "Ge", "Ge", "Ge", "Ge", "Ge", "Ge", "Ge", "Ge", "Ge", "Ge", "Ge", "Ge", "Ge", "Ge", "Ge", "Ge", "Ge", "Ge", "Ge", "Ge", "Ge", "Ge", "Ge", "Ge", "Ge", "Ge", "Ge", "Ge", "Ge", "Ge", "Ge", "Ge", "Ge", "Ge", "Ge", "Ge", "Ge", "Ge", "Ge", "Ge", "Ge", "Ge", "Ge", "Ge", "Ge", "Ge", "Ge", "Ge", "Ge", "Ge", "Ge", "Ge", "Ge", "Ge", "Ge", "Ge", "Ge", "Ge", "Ge", "Ge", "Ge", "Ge", "Ge", "Ge", "Ge", "Ge", "Ge", "Ge", "Cu", "Ge", "Ge", "Ti", "Ge", "Ge", "Ti", "Ti", "Ge", "Ti", "Ge", "Ti", "Ti", "Ti", "Ti", "Ti", "Ge", "Ge", "Ge", "Ti", "Ti", "Ti", "Ti", "Ti", "Ti", "Ti", "Ti", "Ti", "Cu", "Cu", "Cu", "Cu", "Cu", "Cu", "Cu", "Cu", "Cu", "Cu", "Cu", "Cu", "Cu", "Cu", "Cu", "Cu", "Cu", "Cu", "Ti", "Ti", "Ti", "Ti", "Ti", "Ti", "Ti", "Ti", "Ti", "Cu", "Cu", "Cu", "Cu", "Cu", "Cu", "Cu", "Cu", "Cu", "Cu", "Cu", "Cu", "Cu", "Cu", "Cu", "Cu", "Cu", "Cu"], "cartesian_positions_angstrom": [[-2.327, 9.755, -14.411], [-1.072, 6.082, -14.411], [-3.531, 7.346, -14.341], [0.12, 8.536, -14.324], [-2.421, 3.225, -14.31], [2.97, 7.185, -14.252], [-5.04, 4.64, -14.2], [1.688, 4.55, -14.199], [0.396, 1.9, -13.862], [-2.946, 11.583, -12.802], [2.077, 9.167, -12.866], [-0.526, 4.165, -12.868], [-5.226, 6.769, -12.564], [-2.988, 5.322, -12.517], [-4.363, 2.599, -12.354], [0.94, 6.569, -12.37], [-4.353, 9.261, -12.314], [-1.676, 7.986, -12.058], [-5.67, 4.793, -11.009], [3.298, 7.965, -10.924], [1.16, 3.943, -11.05], [0.614, 8.689, -10.828], [-1.588, 2.745, -10.862], [-2.434, 10.155, -10.511], [-1.047, 5.705, -10.615], [-3.361, 4.378, -10.153], [2.35, 5.91, -10.009], [0.565, 1.935, -9.782], [-1.949, 7.886, -8.933], [2.002, 8.802, -8.5], [-6.079, 3.954, -8.555], [-6.113, 7.98, -8.481], [-2.123, 3.353, -8.209], [-0.077, 8.076, -7.26], [-3.937, 7.944, -7.291], [-4.148, 3.902, -6.947], [3.964, 8.044, -7.1], [-0.061, 4.061, -7.02], [-0.043, 9.928, -5.617], [-4.011, 6.022, -5.703], [-4.031, 9.971, -5.745], [0.018, 2.015, -5.643], [-0.006, 6.107, -5.702], [2.007, 6.02, -4.257], [-2.007, 2.007, -4.257], [-2.007, 6.02, -4.257], [-2.007, 10.033, -4.257], [-6.02, 6.02, -4.257], [2.007, 8.027, -2.838], [-2.007, 4.013, -2.838], [-2.007, 8.027, -2.838], [-6.02, 4.013, -2.838], [-6.02, 8.027, -2.838], [-4.013, 8.027, -1.419], [0.0, 0.0, -1.419], [0.0, 4.013, -1.419], [0.0, 8.027, -1.419], [-4.013, 4.013, -1.419], [-4.013, 10.033, 0.0], [0.0, 2.007, 0.0], [0.0, 6.02, 0.0], [0.0, 10.033, 0.0], [-4.013, 6.02, 0.0], [-2.007, 6.02, 1.419], [-2.007, 10.033, 1.419], [-6.02, 6.02, 1.419], [2.007, 6.02, 1.419], [-2.007, 2.007, 1.419], [-2.007, 8.027, 2.838], [-6.02, 4.013, 2.838], [-6.02, 8.027, 2.838], [2.007, 8.027, 2.838], [-2.007, 4.013, 2.838], [0.0, 4.013, 4.257], [0.0, 8.027, 4.257], [-4.013, 4.013, 4.257], [-4.013, 8.027, 4.257], [0.0, 0.0, 4.257], [-0.058, 6.003, 5.674], [0.072, 10.035, 5.673], [-4.069, 6.029, 5.701], [-4.078, 10.035, 5.647], [0.042, 1.998, 5.684], [-2.015, 10.064, 6.926], [1.923, 6.017, 7.104], [-2.067, 5.984, 7.106], [-1.914, 1.957, 7.139], [-6.045, 5.96, 7.217], [-1.986, 8.112, 8.354], [-2.106, 3.965, 8.56], [1.907, 4.021, 8.58], [-6.085, 3.865, 8.559], [2.01, 7.965, 8.607], [-3.915, 8.65, 9.795], [-0.066, 8.643, 9.881], [-0.267, 4.867, 9.936], [-4.003, 11.28, 10.02], [-4.109, 3.364, 9.965], [1.866, 4.119, 11.004], [-1.365, 1.082, 11.616], [-2.985, 7.207, 11.648], [-0.198, 6.758, 11.74], [-6.784, 6.101, 11.994], [-1.526, 4.075, 12.181], [-3.569, 2.048, 12.223], [-4.382, 4.889, 12.327], [2.478, 5.824, 12.511], [-3.575, 11.668, 12.676], [-3.085, 9.254, 13.417], [-4.927, 7.354, 13.651], [0.543, 4.749, 13.814], [1.853, 7.802, 13.848], [-2.12, 6.143, 13.862], [-0.724, 2.219, 14.045], [-0.658, 8.447, 13.937], [-3.203, 3.634, 14.278], [-6.205, 5.111, 14.276], [-1.574, 10.748, 15.1], [-5.263, 9.588, 15.35], [-2.902, 1.533, 15.705], [-0.101, 0.123, 15.652], [-4.114, 5.596, 15.703], [-0.043, 6.778, 15.743], [-2.739, 8.141, 15.725], [-1.329, 4.258, 15.889], [1.279, 3.015, 15.859], [-0.79, 2.098, 17.199], [-6.089, 4.725, 17.168], [-3.529, 3.547, 17.228], [1.935, 7.538, 17.172], [-3.317, 10.21, 17.155], [-0.827, 8.93, 17.228], [0.764, 4.964, 17.325], [-4.75, 7.662, 17.27], [-2.114, 6.221, 17.313], [-2.786, 1.51, 18.498], [-0.071, 0.14, 18.511], [-5.44, 2.836, 18.508], [-0.103, 6.95, 18.531], [2.744, 5.655, 18.509], [-2.758, 8.238, 18.59], [-1.377, 4.159, 18.514], [1.249, 2.765, 18.504], [-4.169, 5.594, 18.495], [-0.75, 8.929, 20.062], [1.928, 7.551, 20.025], [-3.368, 10.245, 20.088], [-2.11, 6.192, 20.024], [0.644, 4.878, 19.963], [-4.791, 7.584, 20.044], [-3.444, 3.549, 19.986], [-0.757, 2.158, 20.025], [-6.09, 4.814, 20.018], [-2.784, 1.576, 21.548], [-0.064, 0.175, 21.573], [-5.374, 2.872, 21.611], [-0.124, 6.924, 21.494], [2.7, 5.609, 21.581], [-2.738, 8.218, 21.547], [-1.454, 4.164, 21.491], [1.263, 2.755, 21.512], [-4.137, 5.522, 21.534], [-0.754, 8.921, 22.888], [1.885, 7.613, 22.806], [-3.308, 10.221, 22.897], [-2.134, 6.189, 22.77], [0.615, 4.857, 22.554], [-4.738, 7.527, 22.81], [-3.434, 3.554, 22.874], [-0.781, 2.18, 22.827], [-6.069, 4.797, 22.89]]}}], "notes_on_the_results": {"notes": ["the chemical potentials given are in the middle of the range that the two crystals allow; the search could add or remove atoms at those, as if from a reservoir, and the interface energy includes what that gained; had the two crystals been their only source, with pure elements left over, the same cells would give about 0.0 J/m², or less if those elements reacted in turn", "at electron barriers under 0.28 eV the Fermi level is inside r²SCAN's own conduction band, whose electrons may hold the barrier up", "at hole barriers under 0.02 eV the Fermi level is inside r²SCAN's own valence band, whose holes may hold the barrier up", "in all of its cells the two crystals have mixed, so the interface isn't abrupt: the barrier there is that of the mixed layer found, and not of the contact's own crystal and face, and the interface energy includes the heat of that reaction, as far as this thin cell and short search let it go"]}, "run_times": ["structure search with the learned potential PET-MAD, 3 runs (158 to 202 atoms): 1,105 to 1,991 s each on 16 vCPUs (AMD EPYC, Intel Xeon).", "r²SCAN relaxation in our DFT code (202 atoms): 943 s on 60 vCPUs (AMD EPYC).", "r²SCAN single point in our DFT code (202 atoms): 1,156 s on 60 vCPUs (AMD EPYC).", "r²SCAN relaxation in our DFT code, 2 runs (158 to 171 atoms): 244 to 460 s each on 16 vCPUs (AMD EPYC).", "r²SCAN single point in our DFT code, 2 runs (158 to 171 atoms): 163 to 256 s each on 60 vCPUs (AMD EPYC)."]}